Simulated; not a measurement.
{"material": "GaN with Sr on 25% of the cation sites and Hf on 25% of the cation sites, stress-free", "series": ["GaN with 12 X on cation sites and 12 Hf on cation sites, in a cell of 48 formula units, stress-free: the element X changes", "GaN with 12 Sr on cation sites and 12 X on cation sites, in a cell of 48 formula units, stress-free: the element X changes", "GaN with n Sr on cation sites and n Hf on cation sites, in a cell of 48 formula units, stress-free: the number n changes"], "method": "Plane-wave PAW DFT in our DFT code, with static nuclei, in a neutral periodic cell of 48 formula units, Ga24Sr12Hf12N48. Structures were searched with the learned potential PET-MAD, which also proposed the steps, and relaxed on r²SCAN+rVV10's forces at the k-point (¼, ¼, ¼). Values in r²SCAN, PBEsol and LDA are each relaxed again in that functional, on its own lattice, and HSE06's are single points on the r²SCAN+rVV10 structures. Energies, gaps and charges are taken on four k-points that include Γ, after a search for lower electronic states, which also tries spin in the main method, and in the others if the gap is narrow. A gap is between the last filled and the first empty level there, a defect's included. The smooth cutoff is centred at 570 eV, or 510 eV in HSE06. The cell's size and c/a are free, and it keeps its hexagonal shape. The cations are in one fixed quasi-random arrangement. Coordinations are Hoppe's effective ones, with their weighted bond lengths. The dopants' and vacancies' sites aren't searched again in the reversed state, so it can differ in energy. Uniform reversal is a climbing elastic band on which the columns of atoms along c are held in step. The atoms are otherwise free. A barrier is its top over the starting state. That top wasn't tested for a second unstable direction, so a lower way may lie beside it. The polarisation is half the charge that a reversal moves along c, by Berry phases. Those phases, and the images' and the reversed state's energies, are at (¼, ¼, ¼). The steepest slope is the field along c at which the band's own path would run downhill throughout. Nothing is relaxed in a field, so it only estimates the intrinsic coercive field. Real films switch by nuclei and moving walls, at lower fields. The free path holds no atoms, and its barrier depends on the cell's size. It was searched with PET-MAD, on which its way between the saddles rests. The other methods have only the saddle that is highest in the main one.", "known_errors": ["The checks against measurements give mean differences, for r²SCAN+rVV10 unless another method is named. Our marks were set beforehand. A value's is in brackets, and changes between compositions or stresses have to be within 50% of their size, with 80% going the right way.", "The polarisation, against the remanent one of AlScN, AlBN, AlYN, AlGdN, GaScN and ZnMgO films: 7% off on 15 values (mark 10%); the changes are 37% off; 6 of 6 go the right way. This met our marks.", "The steepest slope of a uniform reversal's energy against its polarisation, in stress-free cells, against alloy films' coercive fields: 4.0 times as large on 9 values (mark 50%). This missed our marks. In clamped AlScN it's 6 times. Films switch by nuclei and moving walls.", "That slope's relative changes, against those of coercive fields: the changes are 39% off; 12 of 14 go the right way. This met our marks.", "Barriers have no measured values. Other dopants weren't checked, nor the effects of vacancies.", "VASP's r²SCAN+rVV10 differs by 1% on 6 barriers (of 228 meV per formula unit on average).", "In undoped crystals, on 24 barriers (of 409 meV per formula unit on average), the differences from the RPA are 3% for r²SCAN+rVV10, 4% for r²SCAN, 8% for PBEsol, 4% for LDA and 2% for HSE06.", "The free path is searched twice, the second time harder, and the lower sound one is kept. ", "Our DFT code warns that the Berry phases' mesh is coarse, but 2×2×4 k-points changed 7 polarisations by 0.2% at most.", "Another quasi-random arrangement of the dopants changed 12 uniform barriers by 4% on average, and 19 meV per formula unit at most."], "doubts": ["Some of these results are doubtful; see the notes after them."], "starting_state": {"r²SCAN+rVV10": {"a_A": 3.49, "c_A": 5.396, "c_over_a": 1.546, "mean_u": 0.3923, "least_and_most_buckling_of_a_column_A": [0.11, 0.89], "volume_per_cation_site_A3": 28.45, "by_element": {"Ga": {"coordination": 3.8, "bond_A": 1.973, "bader_charge_e": 1.61}, "Sr": {"coordination": 4.2, "bond_A": 2.481, "bader_charge_e": 1.45}, "Hf": {"coordination": 3.8, "bond_A": 2.048, "bader_charge_e": 2.27}, "N": {"coordination": 3.1, "bond_A": 2.007, "bader_charge_e": -1.73}}}, "gap_eV": {"r²SCAN+rVV10": 1.31, "HSE06": 2.05}}, "uniform_reversal": {"by the layered hexagonal structure": {"motion": "Each buckled layer flattens, and buckles the other way.", "barrier_meV_per_formula_unit": {"r²SCAN+rVV10": 193.2, "r²SCAN": 200.2, "PBEsol": 173.5, "LDA": 176.1, "HSE06": 195.5}, "polarisation_uC_per_cm2": {"r²SCAN+rVV10": 99.7, "r²SCAN": 99.7, "PBEsol": 100.2, "LDA": 101.7}, "steepest_slope_as_a_field_there_and_back_MV_per_cm": {"r²SCAN+rVV10": [28.9, 21.8], "r²SCAN": [30.7, 23.2], "PBEsol": [26.0, 19.9], "LDA": [26.7, 19.6]}, "reversed_state's_energy_meV_per_formula_unit": {"r²SCAN+rVV10": -5.8, "r²SCAN": -4.9, "PBEsol": -6.5, "LDA": -7.2}, "r²SCAN+rVV10": {"anions'_mean_travel_against_the_cations_A": 1.158, "effective_charge_of_an_anion_over_that_travel_e": -3.06, "images": {"charge_switched_uC_per_cm2": [0.0, 0.6, 2.5, 7.5, 15.1, 30.3, 58.1, 96.3, 136.5, 164.6, 179.8, 189.2, 194.4, 197.5, 199.5], "energy_meV_per_formula_unit": [0.0, -0.3, 7.0, 27.7, 67.5, 120.1, 168.7, 192.9, 161.4, 104.0, 59.5, 28.6, 7.3, -3.3, -5.8], "largest_force_left_eV_per_A": 0.08}}, "top": {"r²SCAN+rVV10": {"a_A": 3.714, "c_A": 4.693, "c_over_a": 1.263, "mean_u": 0.4949, "least_and_most_buckling_of_a_column_A": [-0.04, 0.13], "volume_per_cation_site_A3": 28.04, "by_element": {"Ga": {"coordination": 3.6, "bond_A": 1.985, "bader_charge_e": 1.59}, "Sr": {"coordination": 4.6, "bond_A": 2.488, "bader_charge_e": 1.44}, "Hf": {"coordination": 4.4, "bond_A": 2.114, "bader_charge_e": 2.34}, "N": {"coordination": 3.2, "bond_A": 2.043, "bader_charge_e": -1.74}}}, "gap_eV": {"r²SCAN+rVV10": 1.43, "HSE06": 2.14}}}}, "lowest_free_path_found": {"search": "PET-MAD relaxed 10 paths, towards 1 reversed state. The one that was kept, by its r²SCAN+rVV10 top, began as the route by the layered hexagonal structure, taken by single columns. It has 15 high summits in PET-MAD, of which r²SCAN+rVV10 refined 1.", "barrier_meV_per_formula_unit": {"r²SCAN+rVV10": 37.4, "HSE06": 36.9}, "PET-MAD": {"deepest_well_on_the_way_under_both_polar_states_meV_per_formula_unit": 7}, "r²SCAN+rVV10": {"barrier_eV_per_cell": 1.8, "barrier_over_the_lowest_uniform_one": 0.19, "columns_at_the_top": {"under a fifth of the way": 1, "on their way": 2, "over four fifths of the way": 21}}, "top": {"r²SCAN+rVV10": {"a_A": 3.503, "c_A": 5.351, "c_over_a": 1.528, "mean_u": 0.585, "least_and_most_buckling_of_a_column_A": [-0.78, 0.69], "volume_per_cation_site_A3": 28.43, "by_element": {"Ga": {"coordination": 3.8, "bond_A": 1.977, "bader_charge_e": 1.6}, "Sr": {"coordination": 4.2, "bond_A": 2.481, "bader_charge_e": 1.44}, "Hf": {"coordination": 3.9, "bond_A": 2.058, "bader_charge_e": 2.29}, "N": {"coordination": 3.1, "bond_A": 2.013, "bader_charge_e": -1.73}}}, "gap_eV": {"r²SCAN+rVV10": 1.36, "HSE06": 2.11}}}, "changes": {"from": "GaN, stress-free", "the barrier to uniform reversal by the layered hexagonal structure, in meV per formula unit": {"r²SCAN+rVV10": -297.0, "r²SCAN": -295.2, "PBEsol": -294.6, "LDA": -310.9, "HSE06": -294.2, "methods_agree_on_the_sign": "yes"}, "the barrier on the lowest free path found, in meV per formula unit": {"r²SCAN+rVV10": -88.8, "HSE06": -79.5, "methods_agree_on_the_sign": "yes among these, but there is no value in r²SCAN, PBEsol and LDA"}, "the polarisation that reverses by the layered hexagonal structure, in μC/cm²": {"r²SCAN+rVV10": -34.5, "r²SCAN": -33.8, "PBEsol": -33.5, "LDA": -34.9, "methods_agree_on_the_sign": "yes"}}, "r²SCAN+rVV10_structure_at_the_top_by_the_layered_hexagonal_structure": {"cell_A": [[11.143, 0.0, 0.0], [0.0, 12.867, 0.0], [0.0, 0.0, 9.386]], "fractional_positions": {"Ga": "0.0151 0.9883 0.9731; 0.1542 0.2313 0.9771; 0.9915 0.9644 0.4607; 0.1089 0.2509 0.4684; 0.9773 0.1687 0.7039; 0.1279 0.3957 0.7085; 0.9959 0.6545 0.2348; 0.9786 0.4929 0.4755; 0.9959 0.6496 0.7100; 0.3537 0.2126 0.2503; 0.5042 0.4346 0.2297; 0.5277 0.2874 0.4937; 0.5340 0.9499 0.2285; 0.5220 0.9169 0.7325; 0.7883 0.2711 0.9729; 0.6873 0.9695 0.4648; 0.8164 0.2651 0.4753; 0.6694 0.1733 0.7189; 0.8232 0.4173 0.7193; 0.6646 0.5096 0.9605; 0.8424 0.9019 0.2245; 0.6714 0.5112 0.4915; 0.8375 0.7345 0.4777; 0.6920 0.6768 0.7333", "Sr": "0.9708 0.1504 0.2153; 0.1393 0.3955 0.2179; 0.1870 0.9169 0.2319; 0.1761 0.9269 0.7240; 0.3460 0.0278 0.9913; 0.3654 0.0291 0.4682; 0.3292 0.1951 0.7116; 0.5079 0.4419 0.7282; 0.3027 0.4654 0.9799; 0.3452 0.6435 0.7132; 0.6784 0.0054 0.9752; 0.8618 0.7477 0.9711", "Hf": "0.9776 0.4839 0.9557; 0.1669 0.7335 0.9686; 0.1547 0.7337 0.4812; 0.5043 0.2745 0.9742; 0.5041 0.7440 0.9964; 0.3325 0.6473 0.2377; 0.3165 0.4190 0.4793; 0.5152 0.7490 0.4605; 0.6375 0.1723 0.2423; 0.8104 0.4192 0.2268; 0.6815 0.6571 0.2236; 0.8441 0.9224 0.7098", "N": "0.9865 0.9692 0.2541; 0.1808 0.2070 0.2628; 0.9528 0.1874 0.4777; 0.1218 0.4114 0.4684; 0.9805 0.0165 0.6642; 0.1222 0.2480 0.6761; 0.0359 0.1314 0.9414; 0.1033 0.3740 0.9534; 0.9588 0.5095 0.2070; 0.1584 0.7112 0.2306; 0.9855 0.6459 0.4722; 0.1458 0.8861 0.4725; 0.9803 0.4910 0.7195; 0.1498 0.7226 0.7177; 0.0300 0.6340 0.9692; 0.1464 0.8901 0.9744; 0.4517 0.0819 0.2329; 0.5067 0.2863 0.2198; 0.3587 0.2615 0.4701; 0.5191 0.4400 0.4672; 0.3879 0.9992 0.7304; 0.5363 0.2617 0.7412; 0.3256 0.2335 0.9841; 0.5204 0.4339 0.9878; 0.3376 0.4893 0.2434; 0.5096 0.7149 0.2300; 0.3396 0.6928 0.4601; 0.5326 0.9017 0.4236; 0.2901 0.4553 0.6877; 0.5420 0.7628 0.7227; 0.3386 0.6711 0.9983; 0.5062 0.8961 0.0323; 0.7041 0.0020 0.2520; 0.7964 0.2639 0.1925; 0.6633 0.2000 0.4645; 0.8189 0.4209 0.4700; 0.6774 0.0088 0.6865; 0.8231 0.2565 0.7540; 0.6535 0.1831 0.9883; 0.8057 0.4235 0.9732; 0.6591 0.5027 0.2309; 0.8459 0.7453 0.2373; 0.6786 0.6632 0.4602; 0.8313 0.8850 0.4873; 0.6986 0.5259 0.7200; 0.8489 0.7398 0.7073; 0.6653 0.6588 0.9876; 0.8651 0.9291 0.9421"}}, "notes_on_the_results": {"doubts": ["r²SCAN+rVV10 found no saddle near the free path's top, which was only relaxed across PET-MAD's path, and wasn't relaxed in other functionals."]}, "run_times": ["one route's r²SCAN+rVV10 relaxations and elastic bands in our DFT code, with starts and steps from PET-MAD (96 atoms): 2,934 s on 8 vCPUs (AMD EPYC 9755).", "a search for paths with PET-MAD, and its r²SCAN+rVV10 saddles in our DFT code, 2 runs (96 atoms): 2,399 to 6,671 s each on 16 vCPUs (Intel Xeon 6975P-C, Intel Xeon Platinum 8488C).", "r²SCAN+rVV10 single points in our DFT code, with a search for lower electronic states and Bader charges (96 atoms): 1,416 s on 8 vCPUs (AMD EPYC 9755).", "the phases, bands and saddle relaxed again in r²SCAN, in our DFT code, with steps from PET-MAD (96 atoms): 1,096 s on 8 vCPUs (AMD EPYC 9755).", "r²SCAN single points in our DFT code, with a search for lower electronic states (96 atoms): 295 s on 8 vCPUs (AMD EPYC 9755).", "the phases, bands and saddle relaxed again in PBEsol, in our DFT code, with steps from PET-MAD (96 atoms): 640 s on 8 vCPUs (AMD EPYC 9755).", "PBEsol single points in our DFT code, with a search for lower electronic states (96 atoms): 53 s on 8 vCPUs (AMD EPYC 9755).", "the phases, bands and saddle relaxed again in LDA, in our DFT code, with steps from PET-MAD (96 atoms): 635 s on 8 vCPUs (AMD EPYC 9755).", "LDA single points in our DFT code, with a search for lower electronic states (96 atoms): 52 s on 8 vCPUs (AMD EPYC 9755).", "HSE06 single points in our DFT code, with a search for lower electronic states (96 atoms): 130 s on one H100.", "r²SCAN+rVV10 single points in our DFT code, with a search for lower electronic states and Berry phases (96 atoms): 1,115 s on 8 vCPUs (AMD EPYC 9755).", "r²SCAN single points in our DFT code, with a search for lower electronic states and Berry phases (96 atoms): 1,080 s on 8 vCPUs (AMD EPYC 9755).", "PBEsol single points in our DFT code, with a search for lower electronic states and Berry phases (96 atoms): 256 s on 8 vCPUs (AMD EPYC 9755).", "LDA single points in our DFT code, with a search for lower electronic states and Berry phases (96 atoms): 267 s on 8 vCPUs (AMD EPYC 9755)."]}